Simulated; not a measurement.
{"formula": "Ba5P2O2", "space_group": "Ima2", "property": "infrared spectrum", "method": {"name": "r²SCAN+rVV10, from the harmonic vibrations at Γ and the Born charges, with the response to a field in r²SCAN", "program": "dft", "known_error": "In our tests of r²SCAN on 200 measured infrared and Raman lines of 41 crystals, half of the frequencies were within 1.6% and nine in ten within 7%, soft ones worst, but no intensity was compared with a measurement."}, "notes": ["By symmetry, the optical modes are 12A2, seen in Raman spectra alone; and 13A1 + 12B1 + 14B2, seen in both Raman and infrared spectra.", "Only a few kinds of bond are examined in naming a mode's motion, so it may also stretch others.", "The lines are at their harmonic, transverse frequencies. Stability away from Γ wasn't calculated. Intensities are areas, averaged over directions and for a mole of the formula as it's written. A relative one has the largest as 100, and is null where symmetry forbids the line. Brackets give the direction of the field that is absorbed. Only the main shares of the kinetic energy are given.", "The remaining notes are on the crystal's structure and ground state.", "The gap in r²SCAN+rVV10 is typically 20 to 30% too narrow, by our tests."], "caution": "Some of these results are doubtful; see the notes after them.", "structure": {"cell": {"a": 20.496, "b": 7.504, "c": 7.192}, "sites": [["Ba", "4b", 0.25, 0.1206, 0], ["Ba", "8c", 0.0138, 0.2443, 0.1445], ["Ba", "8c", 0.1409, 0.5624, 0.9267], ["P", "8c", 0.1085, 0.5199, 0.3866], ["O", "4a", 0, 0, 0.4008], ["O", "4b", 0.25, 0.0676, 0.3553]], "relaxed_in": "r²SCAN+rVV10", "starting_structure": "a calculated one from the Alexandria database"}, "values": {"infrared_active_lines": 39, "strongest_line_cm-1": 164, "its_intensity_km_per_mol": 1149, "total_intensity_km_per_mol": 5853, "highest_polar_longitudinal_frequency_cm-1": 392, "lines": [{"frequency_cm-1": 10, "symmetry": "B1 (∥ a)", "relative_intensity": 0, "raman_active": true, "kinetic_energy": "Ba 98%"}, {"frequency_cm-1": 44, "symmetry": "A1 (∥ c)", "relative_intensity": 0, "raman_active": true, "kinetic_energy": "Ba 94%"}, {"frequency_cm-1": 45, "symmetry": "B2 (∥ b)", "relative_intensity": 0, "raman_active": true, "kinetic_energy": "Ba 99%"}, {"frequency_cm-1": 49, "symmetry": "A1 (∥ c)", "relative_intensity": 0, "raman_active": true, "kinetic_energy": "Ba 97%"}, {"frequency_cm-1": 49, "symmetry": "A2", "relative_intensity": null, "raman_active": true, "kinetic_energy": "Ba 99%"}, {"frequency_cm-1": 53, "symmetry": "B2 (∥ b)", "relative_intensity": 1, "raman_active": true, "kinetic_energy": "Ba 96%"}, {"frequency_cm-1": 55, "symmetry": "B1 (∥ a)", "relative_intensity": 0, "raman_active": true, "kinetic_energy": "Ba 98%"}, {"frequency_cm-1": 57, "symmetry": "A2", "relative_intensity": null, "raman_active": true, "kinetic_energy": "Ba 98%"}, {"frequency_cm-1": 65, "symmetry": "A2", "relative_intensity": null, "raman_active": true, "kinetic_energy": "Ba 95%"}, {"frequency_cm-1": 71, "symmetry": "A1 (∥ c)", "relative_intensity": 0, "raman_active": true, "kinetic_energy": "Ba 97%"}, {"frequency_cm-1": 73, "symmetry": "B1 (∥ a)", "relative_intensity": 2, "raman_active": true, "kinetic_energy": "Ba 87%"}, {"frequency_cm-1": 77, "symmetry": "B2 (∥ b)", "relative_intensity": 0, "raman_active": true, "kinetic_energy": "Ba 96%"}, {"frequency_cm-1": 78, "symmetry": "A2", "relative_intensity": null, "raman_active": true, "kinetic_energy": "Ba 87%"}, {"frequency_cm-1": 80, "symmetry": "B1 (∥ a)", "relative_intensity": 0, "raman_active": true, "kinetic_energy": "Ba 98%"}, {"frequency_cm-1": 81, "symmetry": "A1 (∥ c)", "relative_intensity": 0, "raman_active": true, "kinetic_energy": "Ba 96%"}, {"frequency_cm-1": 87, "symmetry": "B1 (∥ a)", "relative_intensity": 8, "raman_active": true, "kinetic_energy": "Ba 80%, O 19%", "motion": "stretches Ba–O"}, {"frequency_cm-1": 87, "symmetry": "A2", "relative_intensity": null, "raman_active": true, "kinetic_energy": "Ba 96%"}, {"frequency_cm-1": 87, "symmetry": "B2 (∥ b)", "relative_intensity": 0, "raman_active": true, "kinetic_energy": "Ba 98%"}, {"frequency_cm-1": 97, "symmetry": "B2 (∥ b)", "relative_intensity": 0, "raman_active": true, "kinetic_energy": "Ba 90%"}, {"frequency_cm-1": 104, "symmetry": "A1 (∥ c)", "relative_intensity": 6, "raman_active": true, "kinetic_energy": "Ba 94%"}, {"frequency_cm-1": 108, "symmetry": "B1 (∥ a)", "relative_intensity": 4, "raman_active": true, "kinetic_energy": "Ba 89%"}, {"frequency_cm-1": 110, "symmetry": "B2 (∥ b)", "relative_intensity": 0, "raman_active": true, "kinetic_energy": "Ba 87%"}, {"frequency_cm-1": 112, "symmetry": "A1 (∥ c)", "relative_intensity": 1, "raman_active": true, "kinetic_energy": "Ba 97%"}, {"frequency_cm-1": 117, "symmetry": "A2", "relative_intensity": null, "raman_active": true, "kinetic_energy": "Ba 99%"}, {"frequency_cm-1": 123, "symmetry": "A1 (∥ c)", "relative_intensity": 12, "raman_active": true, "kinetic_energy": "Ba 79%, P 20%"}, {"frequency_cm-1": 128, "symmetry": "B1 (∥ a)", "relative_intensity": 13, "raman_active": true, "kinetic_energy": "O 55%, Ba 28%, P 17%", "motion": "stretches Ba–O"}, {"frequency_cm-1": 129, "symmetry": "A1 (∥ c)", "relative_intensity": 64, "raman_active": true, "kinetic_energy": "P 71%, Ba 29%"}, {"frequency_cm-1": 137, "symmetry": "B1 (∥ a)", "relative_intensity": 21, "raman_active": true, "kinetic_energy": "P 80%"}, {"frequency_cm-1": 139, "symmetry": "B2 (∥ b)", "relative_intensity": 4, "raman_active": true, "kinetic_energy": "O 44%, Ba 40%, P 16%", "motion": "stretches Ba–O"}, {"frequency_cm-1": 141, "symmetry": "B2 (∥ b)", "relative_intensity": 0, "raman_active": true, "kinetic_energy": "P 76%, Ba 23%"}, {"frequency_cm-1": 153, "symmetry": "B2 (∥ b)", "relative_intensity": 0, "raman_active": true, "kinetic_energy": "Ba 48%, O 41%", "motion": "stretches Ba–O"}, {"frequency_cm-1": 155, "symmetry": "A2", "relative_intensity": null, "raman_active": true, "kinetic_energy": "P 96%"}, {"frequency_cm-1": 164, "symmetry": "B2 (∥ b)", "relative_intensity": 100, "raman_active": true, "kinetic_energy": "P 75%"}, {"frequency_cm-1": 166, "symmetry": "A2", "relative_intensity": null, "raman_active": true, "kinetic_energy": "Ba 72%, P 27%"}, {"frequency_cm-1": 173, "symmetry": "A2", "relative_intensity": null, "raman_active": true, "kinetic_energy": "P 63%, Ba 36%"}, {"frequency_cm-1": 174, "symmetry": "A1 (∥ c)", "relative_intensity": 3, "raman_active": true, "kinetic_energy": "P 91%"}, {"frequency_cm-1": 181, "symmetry": "B1 (∥ a)", "relative_intensity": 56, "raman_active": true, "kinetic_energy": "P 86%"}, {"frequency_cm-1": 187, "symmetry": "B1 (∥ a)", "relative_intensity": 16, "raman_active": true, "kinetic_energy": "P 89%"}, {"frequency_cm-1": 189, "symmetry": "B2 (∥ b)", "relative_intensity": 0, "raman_active": true, "kinetic_energy": "P 91%"}, {"frequency_cm-1": 191, "symmetry": "A2", "relative_intensity": null, "raman_active": true, "kinetic_energy": "P 87%"}, {"frequency_cm-1": 228, "symmetry": "A1 (∥ c)", "relative_intensity": 23, "raman_active": true, "kinetic_energy": "O 70%, P 23%", "motion": "stretches Ba–O"}, {"frequency_cm-1": 231, "symmetry": "A1 (∥ c)", "relative_intensity": 19, "raman_active": true, "kinetic_energy": "P 68%, O 26%"}, {"frequency_cm-1": 236, "symmetry": "B2 (∥ b)", "relative_intensity": 34, "raman_active": true, "kinetic_energy": "O 88%", "motion": "stretches Ba–O"}, {"frequency_cm-1": 240, "symmetry": "A1 (∥ c)", "relative_intensity": 31, "raman_active": true, "kinetic_energy": "O 93%", "motion": "stretches Ba–O"}, {"frequency_cm-1": 268, "symmetry": "B2 (∥ b)", "relative_intensity": 23, "raman_active": true, "kinetic_energy": "O 92%", "motion": "stretches Ba–O"}, {"frequency_cm-1": 300, "symmetry": "A1 (∥ c)", "relative_intensity": 6, "raman_active": true, "kinetic_energy": "O 90%", "motion": "stretches Ba–O"}, {"frequency_cm-1": 313, "symmetry": "B2 (∥ b)", "relative_intensity": 16, "raman_active": true, "kinetic_energy": "O 94%", "motion": "stretches Ba–O"}, {"frequency_cm-1": 339, "symmetry": "A2", "relative_intensity": null, "raman_active": true, "kinetic_energy": "O 96%", "motion": "stretches Ba–O"}, {"frequency_cm-1": 364, "symmetry": "B1 (∥ a)", "relative_intensity": 41, "raman_active": true, "kinetic_energy": "O 94%", "motion": "stretches Ba–O"}, {"frequency_cm-1": 365, "symmetry": "A2", "relative_intensity": null, "raman_active": true, "kinetic_energy": "O 97%", "motion": "stretches Ba–O"}, {"frequency_cm-1": 382, "symmetry": "B1 (∥ a)", "relative_intensity": 0, "raman_active": true, "kinetic_energy": "O 97%", "motion": "stretches Ba–O"}]}, "ground_state": {"method": "r²SCAN+rVV10", "program": "dft", "energy_above_hull_meV_per_atom": 20, "magnetic_order": "none"}, "notes_on_the_results": {"notes": ["The Born charges, as means over directions and each element's atoms, are 2.48 for Ba, −3.39 for P and −2.81 for O. A line's dipole needn't follow from the mean Born charges, since their principal values run from 1.90 to 3.20 for Ba and from −3.54 to −1.99 for O.", "The lowest vibration at Γ, at 10 cm⁻¹, is too near zero to tell whether the crystal would distort."]}, "run_times": {"this_property": ["r²SCAN+rVV10 finite-difference Γ-point phonons with their ground state (18 atoms, 48 k-points): 3.9 min on 16 vCPUs (AMD EPYC).", "r²SCAN DFPT permittivity and Born charges with their ground state (18 atoms, 48 k-points, further k-points of its own for the field's response): 54 s on 16 vCPUs (AMD EPYC).", "Together these used 76 vCPU-minutes."]}}